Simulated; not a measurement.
{"formula": "SrMg2Si2", "space_group": "I4/mmm", "property": "orbital make-up of the electronic states", "method": {"name": "r²SCAN, with Löwdin's projections of the states", "program": "our DFT code", "known_error": "In our tests on 61 crystals, our DFT code and VASP agreed within 0.05 eV on a centre and 1 point on a share nine times in ten, but another choice of orbitals often changes a share by 10 to 60% of itself, and typically moves a centre by 0.1 eV, or by 0.3 for an early metal's d and 0.7 for a metal's p."}, "notes": ["Our DFT code projects the states on free atoms' orbitals, made orthogonal by Löwdin's method, and our own script averages over energy, so counts and shares are approximate.", "A shell's centre is the mean energy of the middle 80% of its filled states, over all its element's atoms, and its marks are the means around their 10% and 90% points. Its count includes its share of the bonds, so a formally empty shell has one too.", "Energies are from the Fermi level, and states are counted down to −17 eV. A shell may have gaps between its marks, so its centre is a mean and needn't be a level. Weight in a distant band can pull a mark far out, and the centre too.", "Densities of states are of both spins, and are converged to about 5%, except beside narrow peaks and in dips. Those at the Fermi level are averaged over about 0.1 eV, so beside a steep edge they take in its tail.", "The rest of the states lies in shells that aren't named, such as most elements' outer s, or in no orbital, as between the atoms. Most metals' empty p shells aren't projected on, so their neighbours' counts and shares take in part of that weight.", "The empty d shell of Sr is projected on for the shares, and not for the counts.", "The d shell of Sr is wide enough to take in part of the neighbours' states, so its weight at the Fermi level can be too high."], "values": {"filled_shells": {"Si 3p": {"electrons_per_atom": 4.0, "centre_eV": -2.72, "lower_mark_eV": -5.3, "upper_mark_eV": -1.0}}, "states_at_the_fermi_level_per_eV_per_atom": 0.22, "mean_states_per_eV_per_atom_in_ranges_from_the_fermi_level": {"−1.5 to 0 eV": 0.26, "−0.3 to 0 eV": 0.2, "0 to 0.3 eV": 0.34, "0 to 1.5 eV": 0.34}, "shares_at_the_fermi_level_percent": {"Si 3p": 44, "Sr 4d": 24, "the rest": 32}, "states_at_the_fermi_level_per_eV_per_atom_of_its_element": {"Sr 4d": 0.27, "Si 3p": 0.25}}, "structure": {"cell": {"a": 4.496, "c": 11.154}, "sites": [["Sr", "2a", 0, 0, 0], ["Mg", "4d", 0, 0.5, 0.25], ["Si", "4e", 0, 0, 0.3905]], "relaxed_in": "r²SCAN", "starting_structure": "a calculated one from the Open Quantum Materials Database"}, "ground_state": {"method": "r²SCAN", "program": "our DFT code", "energy_above_hull_meV_per_atom": 0, "magnetic_order": "none"}, "notes_on_the_results": {"notes": ["Within 1.5 eV of the Fermi level the density of states, per eV and atom and averaged over about 0.1 eV, is highest (0.49) at +0.35 eV. Within 1.5 eV of the Fermi level it is lowest (0.19) at −0.10 eV."]}, "run_times": {"this_property": ["Our DFT code, r²SCAN single point with density of states, 2 runs (5 atoms, 9×9×9 k-mesh, 16×16×16 k-mesh for the density of states): 27 s each on 4 vCPUs (AMD EPYC).", "Of these, the runs added for the analysis of the shells (methods run: r²SCAN) used 1.8 vCPU-minutes.", "Of these, the runs added for the analysis of the Fermi level (methods run: r²SCAN) used 1.8 vCPU-minutes.", "A calculation may also rest on runs that weren't added for it."]}}